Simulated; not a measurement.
{"formula": "SrRh4In2Ge4", "space_group": "I-42m", "property": "Bader charges", "method": {"name": "r²SCAN, with Bader's analysis of the density", "program": "our DFT code", "known_error": "In our tests on over 100 crystals, our DFT code's and VASP's mean charges of an element differed by 0.01 e in the median, and by about 0.3 e at most, in perchlorates, where our DFT code's match a calculation with all the electrons."}, "notes": ["A Bader charge is not an oxidation state: in a salt it's usually smaller, and in an alloy it also counts how the atoms share the space.", "Our own script averages the atoms' charges, and gives any maximum of the density on a bond between two like atoms of a non-metal or metalloid to those atoms.", "Electrons between the atoms, as in an electride, count as an atom's unless the density has a maximum there."], "structure": {"cell": {"a": 6.929, "c": 8.712}, "sites": [["Sr", "2a", 0, 0, 0], ["Rh", "8i", 0.1569, 0.1569, 0.3974], ["In", "4c", 0, 0.5, 0], ["Ge", "8i", 0.1834, 0.1834, 0.6923]], "relaxed_in": "r²SCAN", "starting_structure": "a calculated one, made by putting other elements into a structure from the Materials Project or the Crystallography Open Database and relaxing it with the learned potential PET-OMat"}, "values": {"mean_charges_e": {"Sr": 1.39, "Rh": -0.74, "In": 0.54, "Ge": 0.13}, "mean_basin_volumes_Å3": {"Sr": 18.2, "Rh": 19.4, "In": 20.2, "Ge": 18.2}}, "ground_state": {"method": "r²SCAN", "program": "our DFT code", "energy_above_hull_meV_per_atom": 3, "magnetic_order": "none"}, "run_times": {"this_property": ["Our DFT code, r²SCAN single point with Bader charges (11 atoms, 432 k-points): 48 s on 4 vCPUs (AMD EPYC)."]}}